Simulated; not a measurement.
{"material": "NbSi₂ on Ga₂AsP(110)", "family": "semiconductors under one contact", "design": {"semiconductor": "Ga2AsP", "face": "(110)", "contact": "NbSi2"}, "name": "NbSi₂ on Ga₂AsP(110)", "semiconductor": "Ga2AsP", "semiconductor_face": "(110)", "contact": "NbSi2", "contact_structure": "CrSi₂ type", "contact_space_group": "P6_222", "spin": "none, so any magnetic order is left out", "terminating_element": null, "segregated_element": null, "method": "Periodic cells of alternating semiconductor and contact, each with two interfaces and its own orientation of the contact, which takes the strain. The learned potential PET-MAD chose each cell's endings and arrangement. Our DFT code then relaxed all but the semiconductor's middle in r²SCAN (PAW, 480 eV). A barrier joins r²SCAN's Fermi level to the bulk's HSE06 band edges through the electrostatic potential in that middle, with spin–orbit coupling in the valence edge. It and the interface energy are means of the cell's two interfaces. The interface energy is against the bulk semiconductor and the strained contact, whose strain energy is the learned potential's, at the chemical potentials given, which are in the middle of any range that is left free, and against the pure element for any added atoms. That with no reservoir has each cell at the potentials that favour it least, of those that the two crystals allow with the difference between the two mixed elements held as given. A relaxation has settled once its forces are under 0.12 eV/Å and the next step promises under 0.03 eV, or once they are under 0.35 eV/Å and two steps have gained under 0.03 eV.", "check_against_measurements": {"summary": "The calculated electron barriers were compared with 84 published values, for cleanly laid metals and a few silicides on 16 semiconductors, and their difference between two semiconductors under one contact was 0.42 eV off (root mean square), or 0.38 eV without two partly finished cases. Diamond, SiC, GaN and ZnO were then set aside, as their barriers had been 0.6 to 1.2 eV off in separate checks of changing the contact, and on the other eleven it was 0.30 eV off, against 0.58 eV for predicting none, with barriers that were 0.16 eV too low on average, and nearly 0.4 eV on ZnS, ZnTe and CdTe. The difference between two contacts on one III–V crystal was worse than predicting none, and so was that between two nitrides or other such compounds on Si or Ge. On Ge, counting a later comparison, six of the seven contacts that were calculated under 0.35 eV measure 0.49 to 0.60. The ordered alloys, InAs, GaSb, AlSb, AlP, BP, BAs, BeTe, CdSe, the polar faces of CdS, compound contacts on any of these but Si and Ge, hole barriers, interface energies and the effect of changing the face are unchecked.", "properties": {"electron barrier": {"bar": "missed, with an error in a change of 0.42 eV, against a bar of 0.40 and 1.50 for predicting no change, once two partly finished cases are counted", "least_change_taken_as_resolved": "0.45 eV"}}, "failed": {"a barrier's change between two contacts on one III–V crystal": "an error in a change of 0.22 eV, against a bar of 0.40 and 0.17 for predicting no change", "a barrier's change between two nitrides or other such compounds on Si or Ge": "an error in a change of 0.36 eV, against a bar of 0.40 and 0.26 for predicting no change"}}, "notes": ["with one cell, the barrier is that of the arrangement found, and another search could give a different one", "arsenic's chemical potential is against its layers as r²SCAN relaxed them, which lie much further apart than in grey arsenic", "every interface is clean and at 0 K; the search lets the outer 3 to 4 Å of each crystal mix, which for a reactive metal can take up most or all of the contact, as that may be only 11 Å thick", "the search is short and can miss the lowest arrangement, and the barriers have no image lowering or band bending", "the k-mesh is shifted to leave out the zone's centre, so states at a band's very edge aren't sampled; a negative barrier means that the Fermi level lies in the band, and its size is rough", "VASP supplied the band edges' small steps from the k-mesh to the true extrema, and the spin–orbit shift", "the two mixed elements' chemical potentials differ as the energies of formation of GaAs and GaP do, or as nearly as the contact allows", "Ga₂AsP is an ordered crystal, which stands for the alloy with equal parts"], "electron_barrier_eV": 0.92, "hole_barrier_eV": 0.89, "hse06_band_gap_eV": 1.81, "interface_energy_J_per_m2": 1.27, "interface_energy_with_no_reservoir_J_per_m2": 1.72, "values_are": "means over the cells", "cells_without_a_result": 0, "barrier_standard_error_eV": 0.14, "barrier_standard_error_is": "from the 0.14 eV by which such a contact's cells usually scatter", "chemical_potentials_against_the_elements_eV": {"Ga": -0.44, "As": -0.44, "P": -0.59, "Nb": -0.8, "Si": -0.4}, "cells": [{"contact_face": "(10-10)", "contact_strains_percent": [3.5, 0.4], "area_angstrom2": 65.6, "formula": "As22Ga41Nb22P21Si37", "electron_barrier_eV": 0.92, "hole_barrier_eV": 0.89, "interface_energy_J_per_m2": 1.27, "k_mesh": [4, 4, 1], "largest_force_eV_per_angstrom": 0.048, "relaxation_settled": true, "thickest_mixed_layer_angstrom": 0.1, "contact_atoms": 59, "contact_atoms_over_3.6_angstrom_from_the_semiconductors": 36, "structure_from_the_learned_potential": {"lattice_angstrom": [[3.93, 5.561, 0.0], [-7.861, 5.561, 0.0], [-0.059, 0.291, 40.945]], "species": ["Nb", "Nb", "Si", "Si", "Si", "Si", "Si", "Si", "Nb", "Nb", "Nb", "Nb", "Ga", "Si", "As", "As", "As", "Ga", "Ga", "As", "Ga", "P", "Ga", "P", "P", "Ga", "Ga", "Ga", "As", "Ga", "As", "As", "Ga", "P", "Ga", "P", "Ga", "P", "As", "Ga", "As", "Ga", "As", "Ga", "Ga", "P", "Ga", "P", "Ga", "P", "As", "Ga", "As", "Ga", "As", "Ga", "Ga", "P", "Ga", "P", "Ga", "P", "As", "Ga", "As", "Ga", "As", "Ga", "Ga", "P", "Ga", "P", "Ga", "P", "As", "As", "As", "Ga", "Ga", "Ga", "Ga", "P", "Ga", "P", "P", "Ga", "Ga", "Ga", "As", "Ga", "As", "As", "P", "P", "P", "Ga", "Ga", "Nb", "Nb", "Nb", "Nb", "Si", "Si", "Si", "Si", "Si", "Si", "Nb", "Nb", "Si", "Si", "Si", "Si", "Si", "Si", "Nb", "Nb", "Nb", "Nb", "Si", "Si", "Si", "Si", "Si", "Si", "Nb", "Nb", "Si", "Si", "Si", "Si", "Si", "Si", "Nb", "Nb", "Nb", "Nb", "Si", "Si", "Si", "Si", "Si", "Si"], "cartesian_positions_angstrom": [[0.037, 2.399, -16.01], [-3.883, 5.209, -15.916], [0.308, 4.97, -15.373], [-4.155, 10.934, -15.362], [-3.6, 7.832, -15.246], [-0.219, 8.167, -15.209], [-5.885, 6.606, -14.744], [-1.94, 3.758, -14.68], [-1.57, 6.293, -13.994], [1.726, 6.676, -13.976], [2.288, 3.681, -13.9], [-2.242, 9.633, -13.892], [0.024, 2.422, -13.196], [-4.001, 5.712, -13.139], [-4.064, 10.93, -12.453], [0.205, 5.084, -12.361], [-4.792, 7.745, -11.897], [-2.657, 2.428, -11.805], [-2.306, 7.692, -11.793], [-4.454, 4.044, -11.547], [3.87, 5.768, -10.015], [-5.845, 6.983, -9.868], [0.063, 5.582, -9.884], [1.918, 7.075, -9.711], [-2.004, 6.745, -9.691], [-4.03, 5.498, -9.612], [-2.015, 8.231, -7.842], [-5.839, 8.354, -7.905], [-3.888, 9.8, -8.023], [-1.954, 2.755, -7.747], [0.026, 4.154, -7.91], [-3.977, 4.076, -7.714], [-3.96, 5.619, -5.85], [-1.989, 6.925, -5.871], [0.027, 0.027, -5.946], [-5.887, 6.984, -5.932], [0.006, 5.596, -5.92], [1.984, 6.921, -5.857], [-3.93, 4.171, -3.931], [-1.965, 8.293, -3.931], [-3.93, 9.732, -3.931], [-5.896, 8.293, -3.931], [0.0, 4.171, -3.931], [-1.965, 2.732, -3.931], [-3.93, 5.61, -1.965], [-1.965, 6.951, -1.965], [0.0, 0.049, -1.965], [-5.896, 6.951, -1.965], [0.0, 5.61, -1.965], [1.965, 6.951, -1.965], [-3.93, 4.171, 0.0], [-1.965, 8.293, 0.0], [-3.93, 9.732, 0.0], [-5.896, 8.293, 0.0], [0.0, 4.171, 0.0], [-1.965, 2.732, 0.0], [-3.93, 5.61, 1.965], [-1.965, 6.951, 1.965], [0.0, 0.049, 1.965], [-5.896, 6.951, 1.965], [0.0, 5.61, 1.965], [1.965, 6.951, 1.965], [-3.93, 4.171, 3.931], [-1.965, 8.293, 3.931], [-3.93, 9.732, 3.931], [-5.896, 8.293, 3.931], [0.0, 4.171, 3.931], [-1.965, 2.732, 3.931], [-3.935, 5.598, 5.899], [-1.971, 6.941, 5.878], [-0.002, 0.026, 5.926], [-5.902, 6.943, 5.889], [-0.007, 5.599, 5.902], [1.964, 6.931, 5.864], [-3.93, 4.155, 7.88], [-0.014, 4.171, 7.898], [-3.933, 9.716, 7.943], [-1.957, 2.713, 7.794], [-1.973, 8.29, 7.817], [-5.912, 8.289, 7.836], [-3.955, 5.644, 9.819], [1.992, 6.891, 9.717], [-0.03, 5.642, 9.865], [-2.0, 6.978, 9.782], [-5.913, 6.955, 9.797], [-3.903, 11.114, 9.973], [-1.958, 2.776, 11.527], [-5.9, 8.377, 11.677], [-3.935, 4.142, 11.775], [-2.013, 8.317, 11.731], [0.012, 4.238, 11.962], [-3.982, 9.8, 12.193], [-5.918, 6.731, 13.384], [1.67, 7.007, 13.416], [-1.71, 6.723, 13.439], [-3.852, 5.44, 13.883], [-0.185, 2.746, 14.123], [0.203, 5.352, 14.606], [3.621, 5.715, 14.621], [-3.606, 8.03, 14.696], [-0.27, 8.39, 14.732], [-1.99, 4.114, 15.548], [-5.902, 6.933, 15.653], [2.28, 3.867, 15.975], [-2.309, 9.906, 15.994], [1.591, 7.125, 16.13], [-1.621, 6.641, 16.146], [-3.947, 5.487, 16.755], [-0.01, 2.714, 16.803], [3.655, 5.667, 17.35], [-3.674, 8.097, 17.365], [0.268, 5.29, 17.391], [-0.286, 8.455, 17.406], [-1.981, 4.101, 18.076], [-5.898, 6.876, 18.141], [1.624, 7.102, 18.819], [-2.302, 9.882, 18.791], [-1.652, 6.648, 18.829], [2.285, 3.878, 18.787], [-0.012, 2.702, 19.564], [-3.941, 5.48, 19.566], [0.364, 5.216, 20.204], [-3.562, 8.005, 20.213], [-0.392, 8.532, 20.218], [3.543, 5.746, 20.201], [-1.981, 4.095, 20.866], [-5.905, 6.874, 20.864], [-1.696, 6.681, 21.532], [2.239, 3.898, 21.504], [1.67, 7.072, 21.52], [-2.257, 9.849, 21.514], [-3.935, 5.49, 22.182], [-0.013, 2.7, 22.169], [-0.344, 8.51, 22.927], [3.603, 5.709, 22.898], [-3.611, 8.034, 22.929], [0.307, 5.246, 22.892], [-1.987, 4.09, 23.694], [-5.896, 6.867, 23.673], [-1.602, 6.612, 24.312], [2.327, 3.826, 24.313], [-2.34, 9.914, 24.344], [1.556, 7.137, 24.302]]}, "structure_relaxed_in_r2scan": {"lattice_angstrom": [[3.93, 5.561, 0.0], [-7.861, 5.561, 0.0], [-0.032, 0.303, 40.94]], "species": ["Nb", "Nb", "Si", "Si", "Si", "Si", "Si", "Si", "Nb", "Nb", "Nb", "Nb", "Ga", "Si", "As", "As", "As", "Ga", "Ga", "As", "Ga", "P", "Ga", "P", "P", "Ga", "Ga", "Ga", "As", "Ga", "As", "As", "Ga", "P", "Ga", "P", "Ga", "P", "As", "Ga", "As", "Ga", "As", "Ga", "Ga", "P", "Ga", "P", "Ga", "P", "As", "Ga", "As", "Ga", "As", "Ga", "Ga", "P", "Ga", "P", "Ga", "P", "As", "Ga", "As", "Ga", "As", "Ga", "Ga", "P", "Ga", "P", "Ga", "P", "As", "As", "As", "Ga", "Ga", "Ga", "Ga", "P", "Ga", "P", "P", "Ga", "Ga", "Ga", "As", "Ga", "As", "As", "P", "P", "P", "Ga", "Ga", "Nb", "Nb", "Nb", "Nb", "Si", "Si", "Si", "Si", "Si", "Si", "Nb", "Nb", "Si", "Si", "Si", "Si", "Si", "Si", "Nb", "Nb", "Nb", "Nb", "Si", "Si", "Si", "Si", "Si", "Si", "Nb", "Nb", "Si", "Si", "Si", "Si", "Si", "Si", "Nb", "Nb", "Nb", "Nb", "Si", "Si", "Si", "Si", "Si", "Si"], "cartesian_positions_angstrom": [[0.005, 2.4, -15.986], [-3.915, 5.219, -15.874], [0.293, 4.962, -15.356], [-4.166, 10.95, -15.34], [-3.64, 7.842, -15.207], [-0.208, 8.177, -15.192], [-5.905, 6.65, -14.709], [-1.93, 3.767, -14.698], [-1.594, 6.332, -13.992], [1.705, 6.654, -13.957], [2.284, 3.746, -13.88], [-2.256, 9.611, -13.879], [-0.012, 2.429, -13.174], [-3.972, 5.672, -13.119], [-4.046, 10.959, -12.431], [0.103, 5.049, -12.359], [-4.82, 7.722, -11.906], [-2.612, 2.457, -11.785], [-2.34, 7.692, -11.77], [-4.459, 4.024, -11.512], [3.878, 5.781, -10.006], [-5.842, 6.994, -9.841], [0.058, 5.553, -9.899], [1.911, 7.056, -9.701], [-1.998, 6.74, -9.683], [-4.031, 5.509, -9.607], [-2.019, 8.234, -7.844], [-5.84, 8.362, -7.885], [-3.89, 9.807, -8.017], [-1.956, 2.751, -7.752], [0.021, 4.159, -7.892], [-3.975, 4.075, -7.711], [-3.958, 5.621, -5.854], [-1.986, 6.931, -5.872], [0.027, 0.034, -5.946], [-5.886, 6.985, -5.922], [0.005, 5.607, -5.917], [1.986, 6.928, -5.858], [-3.93, 4.171, -3.931], [-1.965, 8.293, -3.931], [-3.93, 9.732, -3.931], [-5.896, 8.293, -3.931], [0.0, 4.171, -3.931], [-1.965, 2.732, -3.931], [-3.93, 5.61, -1.965], [-1.965, 6.951, -1.965], [0.0, 0.049, -1.965], [-5.896, 6.951, -1.965], [0.0, 5.61, -1.965], [1.965, 6.951, -1.965], [-3.93, 4.171, 0.0], [-1.965, 8.293, 0.0], [-3.93, 9.732, 0.0], [-5.896, 8.293, 0.0], [0.0, 4.171, 0.0], [-1.965, 2.732, 0.0], [-3.93, 5.61, 1.965], [-1.965, 6.951, 1.965], [0.0, 0.049, 1.965], [-5.896, 6.951, 1.965], [0.0, 5.61, 1.965], [1.965, 6.951, 1.965], [-3.93, 4.171, 3.931], [-1.965, 8.293, 3.931], [-3.93, 9.732, 3.931], [-5.896, 8.293, 3.931], [0.0, 4.171, 3.931], [-1.965, 2.732, 3.931], [-3.933, 5.594, 5.907], [-1.969, 6.936, 5.863], [-0.0, 0.028, 5.926], [-5.899, 6.942, 5.878], [-0.007, 5.595, 5.91], [1.965, 6.93, 5.856], [-3.929, 4.147, 7.877], [-0.014, 4.17, 7.902], [-3.934, 9.719, 7.925], [-1.956, 2.706, 7.785], [-1.977, 8.285, 7.793], [-5.91, 8.289, 7.819], [-3.96, 5.647, 9.818], [1.991, 6.88, 9.693], [-0.027, 5.635, 9.882], [-1.997, 6.966, 9.74], [-5.913, 6.954, 9.762], [-3.901, 11.109, 9.972], [-1.965, 2.766, 11.5], [-5.86, 8.357, 11.656], [-3.939, 4.15, 11.77], [-2.019, 8.308, 11.681], [0.018, 4.194, 11.937], [-3.961, 9.808, 12.145], [-5.89, 6.746, 13.402], [1.693, 7.051, 13.422], [-1.73, 6.759, 13.417], [-3.792, 5.447, 13.897], [-0.243, 2.781, 14.171], [0.239, 5.407, 14.616], [3.651, 5.741, 14.643], [-3.652, 8.038, 14.717], [-0.293, 8.367, 14.758], [-1.988, 4.133, 15.558], [-5.914, 6.949, 15.679], [2.283, 3.901, 16.019], [-2.3, 9.906, 16.024], [1.584, 7.15, 16.148], [-1.614, 6.63, 16.163], [-3.942, 5.537, 16.76], [-0.011, 2.697, 16.855], [3.66, 5.659, 17.36], [-3.679, 8.125, 17.371], [0.274, 5.292, 17.4], [-0.318, 8.491, 17.416], [-1.997, 4.105, 18.107], [-5.901, 6.876, 18.179], [1.633, 7.114, 18.826], [-2.301, 9.883, 18.803], [-1.664, 6.652, 18.83], [2.278, 3.887, 18.796], [-0.006, 2.706, 19.58], [-3.952, 5.498, 19.576], [0.362, 5.232, 20.21], [-3.567, 8.022, 20.233], [-0.383, 8.53, 20.229], [3.555, 5.74, 20.217], [-1.979, 4.106, 20.883], [-5.906, 6.888, 20.894], [-1.69, 6.689, 21.548], [2.235, 3.907, 21.525], [1.675, 7.078, 21.538], [-2.268, 9.863, 21.537], [-3.938, 5.5, 22.191], [-0.011, 2.706, 22.188], [-0.345, 8.521, 22.954], [3.604, 5.721, 22.92], [-3.609, 8.032, 22.96], [0.305, 5.258, 22.909], [-1.987, 4.11, 23.681], [-5.904, 6.883, 23.676], [-1.621, 6.628, 24.321], [2.323, 3.854, 24.339], [-2.318, 9.915, 24.353], [1.571, 7.142, 24.321]]}}], "notes_on_the_results": {"notes": ["the search could add or remove atoms at the chemical potentials given, as if from a reservoir, and the interface energy includes what that gained; had the two crystals been their only source, with pure elements left over or the alloy's proportions shifted, the same cells would give 1.72 J/m², or less if those elements reacted in turn"]}, "run_times": ["structure search with the learned potential PET-MAD, 2 runs (143 to 197 atoms): 856 to 1,147 s each on 16 vCPUs (AMD EPYC).", "r²SCAN relaxation in our DFT code (143 atoms): 207 s on 16 vCPUs (AMD EPYC).", "r²SCAN single point in our DFT code (143 atoms): 1,703 s on 16 vCPUs (Intel Xeon)."]}